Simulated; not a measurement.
{"formula": "BiTaO4", "space_group": "Pnna", "property": "relaxed structure and ground state", "method": {"name": "r²SCAN+rVV10", "program": "dft", "spin_orbit_shift_from": {"band gap": "r²SCAN+rVV10+SOC", "formation energy": "r²SCAN+rVV10+SOC"}, "in_general": "The crystal is relaxed with density functional theory in a plane-wave PAW code, using r²SCAN+rVV10, with spin. That is r²SCAN, a meta-GGA functional, with the nonlocal rVV10 term for dispersion forces. DFT starts from a learned potential's guess (PET-MAD or PET-OMat) where that lies near the starting structure, and from the starting structure too where the guess goes far. A few collinear magnetic orders are tried wherever a moment survives, and the relaxation keeps the starting symmetry unless such an order lowers it. All this is at 0 K, for perfectly ordered crystals, without zero-point energy, spin–orbit coupling or a Hubbard U."}, "values": {"volume_Å3_per_atom": 13.67, "density_g_per_cm3": 9.19, "formation_energy_eV_per_atom": -2.476, "cohesive_energy_eV_per_atom": 6.19, "band_gap_eV": 3.52, "least_direct_gap_eV": 3.55, "formation_energy_with_spin_orbit_eV_per_atom": -2.398, "band_gap_with_spin_orbit_eV": 3.26, "magnetic_order": "none"}, "structure": {"cell": {"a": 5.634, "b": 11.739, "c": 4.959}, "sites": [["Bi", "4c", 0.25, 0, 0.2253], ["Ta", "4d", 0.6385, 0.25, 0.25], ["O", "8e", 0.0854, 0.0979, 0.9143], ["O", "8e", 0.1397, 0.6943, 0.0056]], "relaxed_in": "r²SCAN+rVV10", "starting_structure": "a measured one from the Crystallography Open Database", "before_relaxation": {"space_group": "Pnna", "cell": {"a": 5.638, "b": 11.773, "c": 4.961}, "sites": [["Bi", "4c", 0.25, 0, 0.2208], ["Ta", "4d", 0.6371, 0.25, 0.25], ["O", "8e", 0.081, 0.093, 0.906], ["O", "8e", 0.136, 0.697, 0.037]]}}, "measured": ["Measured at an unlisted temperature: a = 5.638 Å, b = 11.773 Å and c = 4.961 Å (Lee et al., Journal of Solid State Chemistry 174, 310, 2003; COD 1532721). The relaxed volume is 0.4% smaller. In the measured cell, the relaxed fractional coordinates put every atom within 0.16 Å of its measured place."], "notes_on_the_results": {"notes": ["Relaxed BiTaO₄: space group Pnna, 24 atoms in the primitive cell, 13.67 Å³ per atom, 9.19 g/cm³", "Neighbours: Bi has 6 O (2 at 2.14, 2 at 2.32 and 2 at 2.71 Å). Ta has 6 O (2 at 1.90, 2 at 1.99 and 2 at 2.09 Å) [TaO₆ octahedron, uneven bonds, angles 81 to 98°]. O1 has 1 Ta at 1.99 Å and 2 Bi at 2.14 and 2.32 Å. O2 has 2 Ta at 1.90 and 2.09 Å (141° apart) and 1 Bi at 2.71 Å. The shortest Bi–Bi distance is 3.60 Å, Bi–Ta 3.66 Å and Ta–Ta 3.75 Å.", "DFT ends in this structure both from the starting structure and from a learned potential's guess.", "Formation energy: −2.476 eV per atom, from rhombohedral Bi (space group R-3m), bcc Ta (space group Im-3m) and O₂ molecules.", "Magnetism: no moments survive from a start with parallel spins.", "Band gap (r²SCAN+rVV10): 3.52 eV, indirect, from Γ to a point near k = (0.19, 0, 0). At their nearest, the two edges' k-points lie 0.21 Å⁻¹ apart. The least direct gap is 3.55 eV, at Γ. Here k is in the reciprocal axes of the conventional cell.", "Band gap in r²SCAN+rVV10, with spin–orbit coupling: 3.26 eV, against 3.52 eV without it. With it the gap is direct, or nearly so.", "In r²SCAN+rVV10 the coupling raises the formation energy by 0.078 eV per atom, to −2.398."]}, "run_times": {"this_calculation": ["r²SCAN+rVV10 single point, 3 runs (24 atoms): from 24 s (16 k-points) to 82 s (24 k-points, spin-polarised) on 4 vCPUs (Intel Xeon), summing to 3.1 min.", "r²SCAN+rVV10 single point (24 atoms, 120 k-points): 17 s on 16 vCPUs (Intel Xeon).", "r²SCAN+rVV10 relaxation, 2 runs (24 atoms, 8 steps): 36 s (16 k-points) and 69 s (24 k-points) on 16 vCPUs.", "r²SCAN+rVV10 single point with band energies, 2 runs (24 atoms, 24 k-points): 27 s (bands at 16 k-points) and 35 s (bands at 71 k-points) on 16 vCPUs (Intel Xeon).", "r²SCAN+rVV10+SOC single point with band energies, 2 runs (24 atoms, 16 k-points): 2.9 min (bands at 12 k-points) and 6.6 min (with a search for the band edges over many further k-points) on 16 vCPUs.", "Together these used 3.6 vCPU-hours."]}}